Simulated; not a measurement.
{"title": "Hydrogen abstraction by a radical, on β-Si₃N₄(0001) with 6.0 NH₂ and 6.0 NH per nm²: first SiH₂I₂ binds at N–H and loses I as HI; and in this step the radical NH₂ takes a hydrogen from the grafted group's central atom", "sort": "hydrogen abstraction by a radical", "process": "Steps of this sort occur in a plasma's half-cycle of atomic layer deposition. These molecules and this surface are one of many combinations that were calculated for comparison, and need not be a working process.", "equation": "N–SiH₂I* + NH₂ → N–SiHI* + NH₃", "notation": "A star marks what is bound to the surface. The atoms before a grafted atom count the surface's hydrogens that its ligands have taken, and it may be bonded to more.", "surface": "β-Si₃N₄(0001) with 6.0 NH₂ and 6.0 NH per nm², carrying the product of N–H* + SiH₂I₂ → N–SiH₂I* + HI. Its Si atom is bonded to one NH of the face's own", "molecules": ["SiH₂I₂, diiodosilane", "NH₂, amino radical"], "series": [{"series": "on several surfaces: first SiH₂I₂ binds at X–H and loses I as HI; and in this step the radical NH₂ takes a hydrogen from the grafted group's central atom", "what_changes": "the surface", "here": "β-Si₃N₄(0001) with 6.0 NH₂ and 6.0 NH per nm²"}, {"series": "on β-Si₃N₄(0001) with 6.0 NH₂ and 6.0 NH per nm²: first SiH₂I₂ binds at N–H and loses I as HI; and in this step the radical R takes a hydrogen from the grafted group's central atom", "what_changes": "the radical R", "here": "NH₂"}], "method": {"slab": "The slab was cut from the bulk crystal, with five atomic planes. Its lowest layers are held at the bulk's places, and their cut bonds are capped with H. Its top was annealed with the learned potential PET-MAD-S 1.6, and r²SCAN+rVV10 then chose among several forms. The cell has r²SCAN+rVV10's own lattice constants. The crystal's own narrow channels run straight through the slab, to its held back. For this record DFT relaxed all but the 60 held atoms of the slab's 162 (Si₄₆N₆₉H₄₆I), in a periodic cell of 13.16 by 13.16 Å at 120° (1.50 nm²) that is 25 Å high. Any DFT that went into making the slab beforehand, as for its lattice constants, was done in our DFT code, another plane-wave PAW code.", "dft": "Plane-wave PAW DFT in VASP 6.6.1, with a cutoff of 500 eV, the Γ point alone, Gaussian smearing of 0.01 eV and a dipole correction. Each gas is one molecule in a box, at the same cutoff. The PAW datasets are VASP's H_GW, I, N_GW_new and Si, whose projectors are applied in real space on slabs. Structures were converged on r²SCAN+rVV10's own forces, to 0.03 eV/Å unless a doubt says otherwise, by our optimiser, in which a learned potential only chooses the next point. Each energy is then a single point from a fresh start, with its total moment held at a whole number. Where a closed shell on a slab had orbitals that polarise easily, or a narrow gap, a start with opposed moments was tried too, and a triplet if that won, if the gap was narrow or, in r²SCAN+rVV10, if one atom had filled and empty levels close together. A molecule with a small gap was tried at other total moments. Other methods began from r²SCAN+rVV10's moments, and on a slab kept an open shell's total. The lowest state is given, and that search can miss a lower one. The values in HSE06-D3(BJ), rev-vdW-DF2 and RPBE are such single points on r²SCAN+rVV10's structures, and not those methods' own minima or saddles. RPBE has no dispersion term, so can put a state that dispersion binds, as it does a large adsorbed molecule, far too high. Short launches in RPBE start each run, seed its spins, and print the charges of r²SCAN+rVV10's orbitals, which they then hold still. Their energies and forces, of which VASP can warn, aren't used.", "search": "The radical was set down by rule at the 2 most open sites, and the path was sought in DFT from there, with no wider search. Each saddle has a negative curvature in DFT, and was followed down on both sides. Another path, or another reaction altogether, may exist.", "clusters": "A value “on a cluster” is the slab's in HSE06-D3(BJ), plus the named method's less HSE06-D3(BJ)'s on H6IN2Si, which is cut from each structure around the reacting atoms, with H on its 1 cut bonds. A gas is its own cluster. Those runs are PySCF's, all-electron and scalar-relativistic (X2C), with density fitting and no counterpoise correction. The functionals are in x2c-TZVPPall with added diffuse functions, and the VV10 and rVV10 terms are evaluated on densities that were converged without them. CCSD(T) is on restricted Hartree–Fock orbitals in x2c-TZVPPall, with a frozen core, and without the empty natural orbitals that MP2 and HSE06 hardly fill. MP2 adds those orbitals and the step to x2c-QZVPPall with diffuse functions, without extrapolating. Whatever the cluster leaves out, such as most of a molecule's binding by dispersion, stays the hybrid's. As a test of the cut, the change from r²SCAN+rVV10 to HSE06-D3(BJ) in the reaction energy differs by 0.02 eV between cluster and slab, or 3% of that value. In six other cases, ωB97M-V's values on a cluster lay a mean 0.07 eV (6%) from its values on the whole slab in our DFT code, mostly binding more, and 0.19 eV (25%) for one adsorption.", "zero_point_terms": "They are harmonic, from the vibrations of 9 atoms at and around the reacting bonds, with all the others held. Each is for r²SCAN+rVV10's own states, and needn't suit a method whose value is between others. DFT's are from central differences of 0.03 Å, which soften the turning of an X–H, so that a free H₂'s or HF's reads up to about 200i cm⁻¹. "}, "known_errors": ["This sort of step hasn't been checked against measurements. Where 17 of our saddles' energies from the gas were set against experiments, mostly for small molecules on silicon and metals, r²SCAN+rVV10 was off by 0.38 eV on average (70% of their mean size), and too low in 16. On the same structures the error was 0.30 eV (55%) in rev-vdW-DF2, 0.28 eV (51%) in RPBE. These checks, and any counts of repeated searches, are from calculations in our DFT code, another code. On our DFT code's structures for 81 cases, VASP's barriers and energies differed from that code's by a mean 0.016 eV in r²SCAN+rVV10 (1.4% of their mean size), by 0.009 eV or less in HSE06-D3(BJ) and RPBE (under 1%), and by 0.031 eV in rev-vdW-DF2 (3%). In the 38 quickest of 64 cases that were repeated whole, r²SCAN+rVV10's values differed by a median 0.013 eV (1%). But three of those searches ended with another path or site, and had values up to fourfold, or 1.5 eV, apart.", "In our DFT code, a finer k-mesh moved barriers and reaction energies by under 0.01 eV on average (under 1%), and by 0.17 eV at most.", "Energies are electronic ones, extrapolated to no smearing, with no zero-point, thermal or entropy terms and no spin–orbit coupling. They hold for this slab and coverage, and the slab's size wasn't varied for this case."], "reacting_bonds": {"site_and_mechanism": "from a SiH₂ bonded to one I and one N", "bonds_to_form": ["N163–H160"], "bonds_to_break": ["Si159–H160"]}, "outcome": "One saddle was found on the path. The path's largest rise is from the path's end to the products apart.", "values": [{"quantity": "barrier", "definition": "The energy of the saddle less that of the path's start.", "eV": {"r²SCAN+rVV10": 0.08, "CCSD(T) on a cluster": 0.23, "HSE06-D3(BJ)": 0.09, "rev-vdW-DF2": -0.03, "RPBE": 0.02, "ωB97M-V on a cluster": 0.2}, "agreement": "The slab's 3 methods with dispersion lie on both sides of zero, and span 0.12 eV.", "zero_point_term_to_add_eV": {"r²SCAN+rVV10": 0.0}}, {"quantity": "saddle's energy from the gas", "definition": "The energy of the saddle less that of the reactants apart. It's negative where the saddle lies below the gas's level.", "eV": {"r²SCAN+rVV10": -0.17, "CCSD(T) on a cluster": 0.02, "HSE06-D3(BJ)": -0.15, "rev-vdW-DF2": -0.28, "RPBE": -0.01, "ωB97M-V on a cluster": -0.02}, "agreement": "The slab's 3 methods with dispersion agree on the sign, and span 0.13 eV, or 76% of r²SCAN+rVV10's value.", "zero_point_term_to_add_eV": {"r²SCAN+rVV10": 0.04}}, {"quantity": "reverse barrier", "definition": "The energy of the saddle less that of the path's end.", "eV": {"r²SCAN+rVV10": 1.07, "CCSD(T) on a cluster": 1.19, "HSE06-D3(BJ)": 1.18, "rev-vdW-DF2": 1.11, "RPBE": 1.06, "ωB97M-V on a cluster": 1.19}, "agreement": "The slab's 3 methods with dispersion span 0.11 eV, or 10% of r²SCAN+rVV10's value.", "zero_point_term_to_add_eV": {"r²SCAN+rVV10": -0.18}}, {"quantity": "largest rise", "definition": "Each method's own largest rise from one state to a later one, between the reactants and the products, among the states that it calculated. In r²SCAN+rVV10 it's from the path's end to the products apart.", "eV": {"r²SCAN+rVV10": 0.32, "CCSD(T) on a cluster": 0.29, "HSE06-D3(BJ)": 0.32, "rev-vdW-DF2": 0.29, "RPBE": 0.02, "ωB97M-V on a cluster": 0.31}, "agreement": "The slab's 3 methods with dispersion span 0.03 eV, or 9% of r²SCAN+rVV10's value.", "zero_point_term_to_add_eV": {"r²SCAN+rVV10": -0.06}}, {"quantity": "adsorption energy", "definition": "The energy of the path's start less that of the reactants apart. It's negative where the gas binds, before it reacts. That state is only where the aimed path led, and no other place was searched.", "eV": {"r²SCAN+rVV10": -0.24, "CCSD(T) on a cluster": -0.21, "HSE06-D3(BJ)": -0.24, "rev-vdW-DF2": -0.25, "RPBE": -0.03, "ωB97M-V on a cluster": -0.22}, "agreement": "The slab's 3 methods with dispersion agree on the sign, and span 0.01 eV, or 4% of r²SCAN+rVV10's value.", "zero_point_term_to_add_eV": {"r²SCAN+rVV10": 0.04}}, {"quantity": "reaction energy", "definition": "The energy of the products apart less that of the reactants apart. It's negative where the step releases energy. The surface after was relaxed from this path's end, and may not be in its lowest form.", "eV": {"r²SCAN+rVV10": -0.92, "CCSD(T) on a cluster": -0.87, "HSE06-D3(BJ)": -1.01, "rev-vdW-DF2": -1.09, "RPBE": -1.08, "ωB97M-V on a cluster": -0.9}, "agreement": "The slab's 3 methods with dispersion agree on the sign, and span 0.17 eV, or 18% of r²SCAN+rVV10's value. RPBE, without dispersion, has the same sign as r²SCAN+rVV10.", "zero_point_term_to_add_eV": {"r²SCAN+rVV10": 0.16}}, {"quantity": "reaction energy before anything leaves", "definition": "The energy of the path's end less that of the reactants apart.", "eV": {"r²SCAN+rVV10": -1.24, "CCSD(T) on a cluster": -1.16, "HSE06-D3(BJ)": -1.33, "rev-vdW-DF2": -1.38, "RPBE": -1.06, "ωB97M-V on a cluster": -1.21}, "agreement": "The slab's 3 methods with dispersion agree on the sign, and span 0.14 eV, or 11% of r²SCAN+rVV10's value. RPBE, without dispersion, has the same sign as r²SCAN+rVV10.", "zero_point_term_to_add_eV": {"r²SCAN+rVV10": 0.22}}, {"quantity": "desorption energy of what leaves", "definition": "The energy of the products apart less that of the path's end. It includes the surface's relaxation afterwards, and no barrier to it was searched for.", "eV": {"r²SCAN+rVV10": 0.32, "CCSD(T) on a cluster": 0.29, "HSE06-D3(BJ)": 0.32, "rev-vdW-DF2": 0.29, "RPBE": -0.02, "ωB97M-V on a cluster": 0.31}, "agreement": "The slab's 3 methods with dispersion agree on the sign, and span 0.03 eV, or 9% of r²SCAN+rVV10's value.", "zero_point_term_to_add_eV": {"r²SCAN+rVV10": -0.06}}], "rate_constants": {"about": "log₁₀ of rates in s⁻¹ over one saddle at one site, by harmonic transition-state theory. Each takes its method's energies, and r²SCAN+rVV10's quantum vibrations of the atoms that the zero-point terms cover, with those under 50 cm⁻¹ raised to that. The spread is that of the methods with dispersion. It isn't the whole error, since tunnelling, other paths, anharmonic motion and the other atoms' entropy are left out. None is given where a barrier is too low for the theory, or from a molecule that the method binds by under 3kT. They haven't been checked against measurements, and aren't rates of growth or etching.", "tables": [{"of": "From the gas over the saddle. It's for a free site and an ideal gas at 1 Torr, and holds while adsorbed molecules mostly desorb again. None is given where they would mostly fill the site.", "rates": [{"celsius": 100, "log10_per_second": {"r²SCAN+rVV10": 5.0, "CCSD(T) on a cluster": 2.4, "HSE06-D3(BJ)": 4.7, "rev-vdW-DF2": null, "RPBE": 2.8, "ωB97M-V on a cluster": 3.0}}, {"celsius": 200, "log10_per_second": {"r²SCAN+rVV10": 4.6, "CCSD(T) on a cluster": 2.6, "HSE06-D3(BJ)": 4.4, "rev-vdW-DF2": null, "RPBE": 2.9, "ωB97M-V on a cluster": 3.1}}, {"celsius": 300, "log10_per_second": {"r²SCAN+rVV10": 4.4, "CCSD(T) on a cluster": 2.8, "HSE06-D3(BJ)": 4.3, "rev-vdW-DF2": null, "RPBE": 3.0, "ωB97M-V on a cluster": 3.1}}, {"celsius": 400, "log10_per_second": {"r²SCAN+rVV10": 4.3, "CCSD(T) on a cluster": 2.9, "HSE06-D3(BJ)": 4.2, "rev-vdW-DF2": null, "RPBE": 3.1, "ωB97M-V on a cluster": 3.2}}]}, {"of": "From the path's start over the saddle. The molecule can desorb instead, so this doesn't rank gases by how readily they react. Another stretch of the step rises by more than this barrier, so the whole step can be slower.", "rates": [{"celsius": 100, "log10_per_second": {"r²SCAN+rVV10": 10.8, "CCSD(T) on a cluster": 8.8, "HSE06-D3(BJ)": 10.7, "rev-vdW-DF2": null, "RPBE": null, "ωB97M-V on a cluster": 9.1}}, {"celsius": 200, "log10_per_second": {"r²SCAN+rVV10": 10.9, "CCSD(T) on a cluster": 9.4, "HSE06-D3(BJ)": 10.8, "rev-vdW-DF2": null, "RPBE": null, "ωB97M-V on a cluster": 9.6}}, {"celsius": 300, "log10_per_second": {"r²SCAN+rVV10": 11.0, "CCSD(T) on a cluster": 9.7, "HSE06-D3(BJ)": 10.9, "rev-vdW-DF2": null, "RPBE": null, "ωB97M-V on a cluster": 9.9}}, {"celsius": 400, "log10_per_second": {"r²SCAN+rVV10": 11.1, "CCSD(T) on a cluster": null, "HSE06-D3(BJ)": 11.0, "rev-vdW-DF2": null, "RPBE": null, "ωB97M-V on a cluster": 10.2}}]}, {"of": "Backwards from the path's end over the saddle. The molecule can desorb instead, so this doesn't rank gases by how readily they react.", "rates": [{"celsius": 100, "log10_per_second": {"r²SCAN+rVV10": 0.3, "CCSD(T) on a cluster": -1.1, "HSE06-D3(BJ)": -1.1, "rev-vdW-DF2": -0.1, "RPBE": null, "ωB97M-V on a cluster": -1.2}, "spread_in_decades": 1.5}, {"celsius": 200, "log10_per_second": {"r²SCAN+rVV10": 2.9, "CCSD(T) on a cluster": 1.7, "HSE06-D3(BJ)": 1.8, "rev-vdW-DF2": 2.6, "RPBE": null, "ωB97M-V on a cluster": 1.7}, "spread_in_decades": 1.2}, {"celsius": 300, "log10_per_second": {"r²SCAN+rVV10": 4.6, "CCSD(T) on a cluster": 3.6, "HSE06-D3(BJ)": 3.6, "rev-vdW-DF2": 4.3, "RPBE": null, "ωB97M-V on a cluster": 3.6}, "spread_in_decades": 1.0}, {"celsius": 400, "log10_per_second": {"r²SCAN+rVV10": 5.8, "CCSD(T) on a cluster": 4.9, "HSE06-D3(BJ)": 5.0, "rev-vdW-DF2": 5.5, "RPBE": null, "ωB97M-V on a cluster": 4.9}, "spread_in_decades": 0.9}]}]}, "notes": ["A separate search over sites and conformers found no product of this equation alone that lies more than 0.05 eV below this path's.", "HSE06-D3(BJ)'s exact exchange is on VASP's coarser grid (PRECFOCK = Fast). "], "states": {"about": "All of these are r²SCAN+rVV10's, unless a key names another method. An atom's number is its place in the cell, and a bonded neighbour is any atom within about 1.3 times the sum of the covalent radii, which at a saddle can be a mere contact. Energies count from the surface before the step, with any arriving gas far away. An imaginary wavenumber is from DFT's curvature along a direction that the optimiser's model gave, so its size is roughly a lower limit. Stiff vibrations are the harmonic ones above 1300 cm⁻¹, of the atoms around the reacting bonds alone. An atom's moment is that within its Voronoi cell. A slab's gap and edges are those of the whole thin slab at its k-points, surface states and underside included, so they aren't the material's own. Where a molecule has no bound empty level, its LUMO is a state of its box. The dipole is the whole cell's, and is positive where its positive end is on top. Bader's charges are from VASP's smooth valence density, in basins that critic2 found, and in tests lay up to 0.23 e from those of our DFT code (about 6% of Si's, and 10% of H's). ", "in_order": [{"state": "the surface before the step", "is": "a minimum", "lengths_Å": {"Si159–H160": 1.48}, "stiff_vibrations_per_cm": [2228, 2238, 3247], "bonded_neighbours_Å": {"Si159": "H160 1.48, H161 1.48, N134 1.68, I162 2.50", "H160": "Si159 1.48"}, "bader_charges_e": {"Si159": 2.63, "H160": -0.65}, "gap_eV": {"r²SCAN+rVV10": 3.85, "HSE06-D3(BJ)": 4.44}, "band_edges_from_the_vacuum_eV": {"r²SCAN+rVV10": {"highest_filled": -4.8, "lowest_empty": -0.94}, "HSE06-D3(BJ)": {"highest_filled": -5.41, "lowest_empty": -0.97}}, "dipole_e_Å": 0.29}, {"state": "the arriving gas", "is": "a molecule of NH₂", "stiff_vibrations_per_cm": [1527, 3339, 3430], "bonded_neighbours_Å": {"N163": "H164 1.03, H165 1.03"}, "bader_charges_e": {"N163": -0.76}, "moments_muB": {"molecule": 1.0, "N163": 0.86}, "homo_lumo_gap_eV": {"r²SCAN+rVV10": 3.94, "HSE06-D3(BJ)": 5.16}}, {"state": "the path's start", "is": "a minimum", "energy_eV": -0.24, "lengths_Å": {"N163–H160": 2.54, "Si159–H160": 1.48}, "stiff_vibrations_per_cm": [1521, 2215, 2231, 3197, 3327, 3422], "bonded_neighbours_Å": {"Si159": "H161 1.48, H160 1.48, N134 1.68, I162 2.51", "H160": "Si159 1.48", "N163": "H165 1.03, H164 1.03"}, "bader_charges_e": {"Si159": 2.63, "H160": -0.64, "N163": -0.81, "sum over the atoms from the gas": -0.02}, "moments_muB": {"cell": 1.0, "N163": 0.83}, "gap_eV": {"r²SCAN+rVV10": 0.73, "HSE06-D3(BJ)": 1.73}, "dipole_e_Å": 0.54}, {"state": "the saddle", "is": "a saddle", "energy_eV": -0.17, "lengths_Å": {"N163–H160": 1.65, "Si159–H160": 1.55}, "angles_deg": {"Si159–H160–N163": 155}, "imaginary_wavenumber_per_cm": 302, "stiff_vibrations_per_cm": [1437, 1518, 2213, 3144, 3357, 3448], "bonded_neighbours_Å": {"Si159": "H161 1.48, H160 1.55, N134 1.68, I162 2.50", "H160": "Si159 1.55", "N163": "H164 1.03, H165 1.03"}, "bader_charges_e": {"Si159": 2.54, "H160": -0.47, "N163": -0.91}, "moments_muB": {"cell": 1.0, "N163": 0.66}, "gap_eV": {"r²SCAN+rVV10": 1.14, "HSE06-D3(BJ)": 2.03}, "dipole_e_Å": 0.47}, {"state": "the path's end", "is": "a minimum", "energy_eV": -1.24, "lengths_Å": {"N163–H160": 1.01, "Si159–H160": 3.92}, "stiff_vibrations_per_cm": [1639, 1678, 2141, 3215, 3356, 3509, 3566], "bonded_neighbours_Å": {"Si159": "H161 1.49, N134 1.69, I162 2.52", "H160": "N163 1.01", "N163": "H160 1.01, H165 1.01, H164 1.02"}, "bader_charges_e": {"Si159": 1.9, "H160": 0.42, "N163": -1.28}, "moments_muB": {"cell": 1.0, "Si159": 0.63, "I162": 0.13}, "gap_eV": {"r²SCAN+rVV10": 1.91, "HSE06-D3(BJ)": 2.59}, "dipole_e_Å": 0.3}, {"state": "the surface after the step", "is": "a minimum", "stiff_vibrations_per_cm": [2149, 3199], "bonded_neighbours_Å": {"Si159": "H161 1.49, N134 1.69, I162 2.50"}, "bader_charges_e": {"Si159": 1.9}, "moments_muB": {"cell": 1.0, "Si159": 0.6, "I162": 0.14}, "gap_eV": {"r²SCAN+rVV10": 1.85, "HSE06-D3(BJ)": 2.54}, "band_edges_from_the_vacuum_eV": {"r²SCAN+rVV10": {"highest_filled": -4.85, "lowest_empty": -3.0}, "HSE06-D3(BJ)": {"highest_filled": -5.45, "lowest_empty": -2.91}}, "dipole_e_Å": 0.25}, {"state": "the leaving gas", "is": "a molecule of NH₃", "lengths_Å": {"N163–H160": 1.01}, "stiff_vibrations_per_cm": [1661, 1665, 3448, 3570, 3572], "bonded_neighbours_Å": {"H160": "N163 1.01", "N163": "H164 1.01, H165 1.01, H160 1.01"}, "bader_charges_e": {"H160": 0.41, "N163": -1.23}, "homo_lumo_gap_eV": {"r²SCAN+rVV10": 6.2, "HSE06-D3(BJ)": 6.75}}]}, "structures": {"about": "Positions in Å of the reacting groups and the atoms that hold them, with the vacuum along +z. The slab is periodic in its plane, so two bonded atoms may be printed a cell apart. The minima and saddles are r²SCAN+rVV10's.", "the path's start": "N134 1.99 8.88 14.39; Si159 2.25 9.23 16.01; H160 3.11 10.42 16.22; H161 2.78 8.04 16.71; I162 0.18 9.80 17.31; N163 2.62 12.74 17.13; H164 1.85 12.22 17.58; H165 3.31 12.83 17.89", "the saddle": "N134 1.98 8.88 14.39; Si159 2.14 9.23 16.03; H160 3.00 10.48 16.35; H161 2.65 8.04 16.76; I162 0.04 9.85 17.23; N163 3.53 11.71 17.31; H164 2.68 11.71 17.88; H165 4.18 11.14 17.86", "the path's end": "N134 1.98 8.91 14.41; Si159 2.27 9.37 16.01; H160 2.17 12.98 17.53; H161 2.67 8.17 16.79; I162 0.21 10.19 17.22; N163 2.48 13.41 16.67; H164 1.67 13.45 16.05; H165 2.75 14.36 16.89"}, "run_times": ["search for the lowest product with the learned potential PET-MAD and D3(BJ), 2 runs (164 to 165 atoms): 316 to 480 s each on 16 vCPUs (AMD EPYC, Intel Xeon).", "first guesses at the step's saddles with the learned potential PET-MAD and D3(BJ) (164 atoms): 903 s on 16 vCPUs (AMD EPYC).", "relaxations with a learned potential, and not DFT (162 atoms): 51 s on one shared H100.", "checks of the proposed structures with the learned potential PET-MAD and D3(BJ) (164 atoms): 40 s on 8 vCPUs (AMD EPYC).", "single points of a molecule or a capped cluster in HSE06-D3(BJ), ωB97M-V, r²SCAN+rVV10, in a triple-zeta basis, in PySCF, 7 runs (3 to 10 atoms): 11 to 136 s each on 8 vCPUs (AMD EPYC, Intel Xeon).", "CCSD(T) of a molecule or a capped cluster in a triple-zeta basis, with MP2 in a quadruple-zeta one, in PySCF, 3 runs (3 to 7 atoms): 7 to 43 s each on 8 vCPUs (AMD EPYC, Intel Xeon).", "CCSD(T) of a molecule or a capped cluster in a triple-zeta basis, with MP2 in a quadruple-zeta one, in PySCF, 4 runs (6 to 10 atoms): 95 to 269 s each on 16 vCPUs (AMD EPYC, Intel Xeon)."]}